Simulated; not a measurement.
{"formula": "KAu4Sn2", "space_group": "I-4c2", "property": "orbital make-up of the electronic states", "method": {"name": "r²SCAN, with Löwdin's projections of the states", "program": "our DFT code", "known_error": "In our tests on 61 crystals, our DFT code and VASP agreed within 0.05 eV on a centre and 1 point on a share nine times in ten, but another choice of orbitals often changes a share by 10 to 60% of itself, and typically moves a centre by 0.1 eV, or by 0.3 for an early metal's d and 0.7 for a metal's p."}, "notes": ["Our DFT code projects the states on free atoms' orbitals, made orthogonal by Löwdin's method, and our own script averages over energy, so counts and shares are approximate.", "A shell's centre is the mean energy of the middle 80% of its filled states, over all its element's atoms, and its marks are the means around their 10% and 90% points. Its count includes its share of the bonds, so a formally empty shell has one too.", "Energies are from the Fermi level, and states are counted down to −12 eV, or −17 for K 3p, Sn 5s and Sn 5p. A shell may have gaps between its marks, so its centre is a mean and needn't be a level. Weight in a distant band can pull a mark far out, and the centre too.", "Densities of states are of both spins, and are converged to about 5%, except beside narrow peaks and in dips. Those at the Fermi level are averaged over about 0.1 eV, so beside a steep edge they take in its tail.", "The empty d shell of K isn't projected on, though those of Ca, Sr and Ba are. So the other atoms' figures take in part of that weight, and can read up to about a fifth higher than they would beside one of those three.", "The rest of the states lies in shells that aren't named, such as most elements' outer s, or in no orbital, as between the atoms. Most metals' empty p shells aren't projected on, so their neighbours' counts and shares take in part of that weight.", "These states are calculated without spin–orbit coupling, which would split Au 5d and Sn 5p."], "values": {"filled_shells": {"K 3p": {"electrons_per_atom": 6.0, "centre_eV": -14.89, "lower_mark_eV": -15.0, "upper_mark_eV": -14.8}, "Au 5d": {"electrons_per_atom": 9.7, "centre_eV": -4.62, "lower_mark_eV": -6.1, "upper_mark_eV": -3.1}, "Sn 5s": {"electrons_per_atom": 1.6, "centre_eV": -7.48, "lower_mark_eV": -9.8, "upper_mark_eV": -1.7}, "Sn 5p": {"electrons_per_atom": 3.0, "centre_eV": -3.41, "lower_mark_eV": -6.7, "upper_mark_eV": -0.5}}, "states_at_the_fermi_level_per_eV_per_atom": 0.3, "mean_states_per_eV_per_atom_in_ranges_from_the_fermi_level": {"−1.5 to 0 eV": 0.34, "−0.3 to 0 eV": 0.34, "0 to 0.3 eV": 0.31, "0 to 1.5 eV": 0.27}, "shares_at_the_fermi_level_percent": {"Sn 5p": 51, "Au 5d": 16, "Sn 5s": 9, "the rest": 24}, "states_at_the_fermi_level_per_eV_per_atom_of_its_element": {"Au 5d": 0.087, "Sn 5s": 0.092, "Sn 5p": 0.54}}, "structure": {"cell": {"a": 8.979, "c": 8.21}, "sites": [["K", "4a", 0, 0, 0.25], ["Au", "16i", 0.1411, 0.3395, 0.1659], ["Sn", "8h", 0.1436, 0.6436, 0]], "relaxed_in": "r²SCAN", "starting_structure": "a measured one from the Crystallography Open Database"}, "ground_state": {"method": "r²SCAN", "program": "our DFT code", "energy_above_hull_meV_per_atom": 23, "magnetic_order": "none"}, "notes_on_the_results": {"notes": ["Within 1.5 eV of the Fermi level the density of states, per eV and atom and averaged over about 0.1 eV, is highest (0.46) at −0.60 eV. It stays above half of that from −0.88 to +0.88 eV. Within 1.5 eV of the Fermi level it is lowest (0.21) at +1.20 eV."]}, "run_times": {"this_property": ["Our DFT code, r²SCAN single point with density of states (14 atoms, 6×6×6 k-mesh, 11×11×11 k-mesh for the density of states): 58 s on 16 vCPUs (AMD EPYC)."]}}